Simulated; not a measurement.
{"formula": "BaWO4", "space_group": "I4_1/a", "property": "the elastic constants, and the bulk, shear and Young's moduli, in HSE06", "method": {"name": "small strains in HSE06, starting from the crystal as relaxed in HSE06", "program": "dft", "run_in": "HSE06", "as_run": ["The DFT code strained the relaxed crystal in HSE06. Its stresses are corrected for a coarse k-mesh by runs of r²SCAN."], "in_general": "The crystal is relaxed in HSE06, with D3 dispersion if its ground state is in HSE06+D3 or has layers, chains or molecules, and strained slightly along each independent direction, in its magnetic order. Each cell's atoms are relaxed on a coarse k-mesh, and r²SCAN's change of stress on a fine one corrects for that, except in magnetic, correlated or nearly gapless insulators. The moduli are Hill's means at 0 K. The DFT code relaxes the crystal and each strained cell's atoms, and gives the stresses. Our own scripts combine them and fit the constants."}, "notes": ["The DFT code strained the relaxed crystal in HSE06. Its stresses are corrected for a coarse k-mesh by runs of r²SCAN."], "values": {"bulk_modulus_in_HSE06_in_GPa": 59, "shear_modulus_in_HSE06_in_GPa": 26, "Young's_modulus_in_HSE06_in_GPa": 67}, "structure": {"origin_choice": 2, "cell": {"a": 5.657, "c": 12.725}, "sites": [["Ba", "4a", 0, 0.25, 0.125], ["W", "4b", 0, 0.25, 0.625], ["O", "16f", 0.1227, 0.0201, 0.7028]], "relaxed_in": "HSE06", "starting_structure": "a calculated one from the Materials Project"}, "notes_on_the_results": {"notes": ["Elastic constants in GPa (atoms relaxed under strains of about 1%, x along a and y in the plane of a and b): C₁₁ = 94.8, C₁₂ = 50.7, C₁₃ = 40.4, C₃₃ = 81.7, C₄₄ = 27.2, C₆₆ = 32.3, C₁₆ = −9.8.", "A polycrystal, by Hill's mean: bulk modulus 59.0 GPa, shear modulus 25.6 GPa, Young's modulus 67.2 GPa, Poisson's ratio 0.31.", "Held at the hybrid's lattice and not its own, and with its atoms relaxed, r²SCAN gives a bulk modulus of 60.8 GPa and a shear modulus of 25.7 GPa."]}, "run_times": {"this_calculation": ["r²SCAN relaxation in a fixed cell for the elastic constants, 5 runs (12 atoms, 5×5×5 k-mesh): from 12 s (4 steps) to 39 s (6 steps) on 16 vCPUs, summing to 2.1 min.", "HSE06 relaxation in a fixed cell for the elastic constants, 4 runs (12 atoms, 16 k-points): from 43 s (3 steps) to 6.8 min (4 steps) on 16 vCPUs (Intel Xeon), summing to 13 min.", "r²SCAN single point for the elastic constants, 8 runs (12 atoms): from 9 s (16 k-points) to 35 s (5×5×5 k-mesh) on 4 vCPUs (Intel Xeon), summing to 2.5 min.", "Together these used 4.3 vCPU-hours."]}}